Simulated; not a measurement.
{"formula": "Li2BaIrCl8", "space_group": "P-1", "property": "magnetic ground state among collinear orders", "method": {"name": "r²SCAN+rVV10", "program": "The DFT code, and the DFT code for spin–orbit coupling, in r²SCAN's locally collinear form", "known_error": "On insulators without a U in our tests, it told rightly whether a magnet has a net moment or is an antiferromagnet in 124 of 135, missed measured ordered moments by 0.4 μB on average, and gave an order to 9 of 22 that really have none. Its competing phases and elements may have used any of our builds. Put on one zero, their energies agreed within 0.13 meV per atom in nine of ten, but about one magnetic run in fifty ended in another state."}, "notes": ["The moments are spins alone, and a site's is that within a sphere whose radius is about 0.4 of its atom's shortest bond. That holds only a third to three quarters of a 4d or 5d ion's spin.", "A label such as Cl2 counts that element's sites, in the structure's order.", "The values with spin–orbit coupling rest on a further run, with no atom moved and the spins started along c. All the others leave it out.", "Without a U, the gap in r²SCAN+rVV10 of a compound with moments on an open d shell can be several times too narrow.", "The magnetic orders were compared without spin–orbit coupling, which is strong on Ir, and can change which is lowest."], "caution": "Some of these results are doubtful; see the notes after them.", "structure": {"cell": {"a": 5.909, "b": 6.476, "c": 7.978, "alpha": 71.88, "beta": 83.89, "gamma": 86.16}, "sites": [["Li", "2i", 0.4765, 0.5192, 0.803], ["Ba", "1a", 0, 0, 0], ["Ir", "1g", 0, 0.5, 0.5], ["Cl", "2i", 0.0598, 0.5108, 0.7851], ["Cl", "2i", 0.1721, 0.8316, 0.3775], ["Cl", "2i", 0.3405, 0.3088, 0.4889], ["Cl", "2i", 0.4839, 0.7803, 0.9445]], "relaxed_in": "r²SCAN+rVV10", "starting_structure": "a calculated one from the Alexandria database"}, "values": {"magnetic_order": "antiferromagnetic", "kind_of_order_is_decided_in_this_method": true, "net_moment_μB_per_formula_unit": 0.0, "site_moments_μB": {"Ir": [0.46, -0.46], "Cl2": [0.06, -0.06], "Cl3": [0.05, -0.05]}, "with_spin_orbit": {"sizes_of_spin_moments_μB": {"Ir": 0.21}}, "without_it_on_the_same_k_points": {"sizes_of_spin_moments_μB": {"Ir": 0.47}}, "list_of_orders": [{"order": "the ground state's order (spins opposed in all of the Ir–Ir pairs at 5.91 Å, none at 6.49 Å and none at 7.99 Å)", "energy_meV_per_magnetic_atom": -12.7}, {"order": "spins opposed in all of the Ir–Ir pairs at 5.91 Å, none at 6.49 Å and all at 7.99 Å", "energy_meV_per_magnetic_atom": -12.5}, {"order": "spins opposed in all of the Ir–Ir pairs at 5.91 Å, all at 6.49 Å and none at 7.99 Å", "energy_meV_per_magnetic_atom": -12.4}, {"order": "spins opposed in all of the Ir–Ir pairs at 5.91 Å, all at 6.49 Å and all at 7.99 Å", "energy_meV_per_magnetic_atom": -12.2}, {"order": "parallel spins", "energy_meV_per_magnetic_atom": 0}]}, "ground_state": {"method": "r²SCAN+rVV10", "program": "The DFT code, and the DFT code for spin–orbit coupling, in r²SCAN's locally collinear form", "energy_above_hull_meV_per_atom": 61}, "notes_on_the_results": {"notes": ["By their coarse meshes of k-points, the list's energies can be several meV off.", "Spins are opposed in all of the Ir–Ir pairs at 5.91 Å and in none at 6.48 Å. The spins form alternating (100) layers, 5.9 Å apart.", "This is the lowest state found from 13 collinear starts. The list's distances and energies, per Ir, are from rougher runs with fewer k-points, on the structure relaxed from parallel spins. With the two compared states relaxed and with the full k-points, this state lies 13.3 meV per Ir below parallel spins. The list leaves out further states, from −0.1 up.", "The two runs' gaps are 0.49 eV with the coupling and 0.45 eV without it, and the gap that is given adds that change to the ground state's own. The spins' common axis was held where it started, and another may be lower in energy.", "With spin–orbit coupling, Ir's spin density can point many ways within each atom, and r²SCAN has no unique form for that. The run with it takes the locally collinear form, which follows the spin's direction at each point. The gap and Ir's spin can depend strongly on that choice, and on the code. The projected form, which is the DFT code's default and takes only the spin along one axis, tends to give narrower gaps, and the multicollinear form wider ones. None is known to be the most accurate.", "The integral of the spin density's size, whatever its direction, is 1.01 μB per formula unit with the coupling and 0.97 without it."]}}